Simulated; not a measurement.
{"formula": "SrAgScTe3", "space_group": "C2/m", "property": "refractive index and optical absorption", "method": {"name": "r²SCAN+rVV10 by independent particles, moved to HSE06's gap, without excitons, local fields, phonons or spin–orbit coupling", "program": "dft", "known_error": "In our tests on 54 crystals with direct gaps over 1.2 eV, it missed the refractive index measured below the gap by 3% on average, while Abbe numbers were about a quarter too high, and absorption near the edge was often only half the measured."}, "notes": ["If p, d or f levels of Te form a band edge, spin–orbit coupling mixes them, which can brighten a weak or forbidden transition, though not one that parity forbids, and can shrink the spread between polarisations.", "The onsets share the error of HSE06's gap. In our tests on 80 compounds of Cu or Ag, HSE06 missed the measured gap by 0.35 eV on average, and was usually too narrow.", "Coordinates of k are in the reciprocal axes of the conventional cell.", "The remaining notes are on the crystal's structure and ground state.", "r²SCAN+rVV10 puts Cu's and Ag's filled d levels too high, so such a compound's gap is typically 0.6 to 1.1 eV too narrow, and can close.", "With spin–orbit coupling a gap in r²SCAN+rVV10 is usually too narrow, so it needn't be nearer the real one than the gap without."], "caution": "Some of these results are doubtful; see the notes after them.", "structure": {"cell": {"a": 19.063, "b": 4.287, "c": 8.899, "beta": 102.07}, "sites": [["Ag", "4i", 0.0364, 0, 0.7107], ["Sr", "4i", 0.369, 0, 0.9276], ["Sc", "4i", 0.3352, 0, 0.4137], ["Te", "2a", 0, 0, 0], ["Te", "2d", 0, 0.5, 0.5], ["Te", "4i", 0.1754, 0, 0.3678], ["Te", "4i", 0.1853, 0, 0.8206]], "relaxed_in": "r²SCAN+rVV10", "starting_structure": "a calculated one from the Open Quantum Materials Database"}, "values": {"refractive_index_at_long_wavelengths": 3.01, "electronic_permittivity": 9.05, "refractive_index_at_589_nm": 3.77, "refractive_index_at_589_nm_by_polarisation": {"nearly perpendicular to the ab plane": 3.66, "along b": 3.83, "at 5° from a": 3.84}, "birefringence_at_long_wavelengths": 0.082, "birefringence_at_589_nm": 0.172, "abbe_number": null, "onset_of_direct_absorption_at_1_per_μm_eV": 1.54, "onset_above_band_gap_eV": 0.7, "onset_of_direct_absorption_at_10_per_μm_eV": 2.14, "direct_absorption_at_589_nm_per_μm": 9.0, "efficiency_of_an_ideal_solar_cell_0.5_μm_thick_by_direct_absorption_percent": 15.5}, "ground_state": {"method": "r²SCAN+rVV10", "program": "dft", "energy_above_hull_meV_per_atom": 56, "magnetic_order": "none"}, "notes_on_the_results": {"notes": ["Every transition is moved up by 0.43 eV, which makes the least direct gap 1.00 eV, as in HSE06. The band gap in HSE06 is 0.84 eV, and without phonons nothing is absorbed between the two.", "The transition across r²SCAN+rVV10's least direct gap, at the zone-boundary point k = (1, 0, 0), is weak: its Kane energy 2|p|²/m is 0.01 eV, as a mean over polarisations. The first transition at that point whose mean Kane energy is 1 eV or more lies 1.09 eV higher.", "Direct absorption that is under 1 per μm, but can still matter in a thick piece, begins at the least direct gap of 1.00 eV.", "Some polarisation reaches 1 per μm at 1.30 eV, and at 1.78 eV all of them do, a spread of 0.48 eV. The first polarisation lies along b and the last at 10° from c, 90° apart.", "Up to 8 eV, the mean ε₂, smoothed by 0.1 eV, has a peak of 10 at 2.9 eV.", "Light of 589 nm lies above the direct gap, so the index there is the real part of a complex one, which we haven't tested and which can change fast with the wavelength. The mean index rises by 0.2071 from 656 to 486 nm, for an Abbe number of 13.4, which doesn't count, since the crystal absorbs at or near those wavelengths.", "Sunlight (AM1.5G) offers 52.6 mA/cm² above the band gap of 0.84 eV, of which a film 500 nm thick on a mirror, with no reflection at its front, absorbs 31.3 by direct transitions. With only the radiative loss of a perfect absorber with that gap, a film's efficiency would be 15.5%.", "Spin–orbit coupling, which is left out, narrows the least direct gap by 0.05 eV, and may move the onsets by as much.", "The remaining notes are on the crystal's structure and ground state.", "The crystal lies 56 meV per atom above another structure of this formula, one from OQMD in space group Pnma."]}, "run_times": {"this_property": ["HSE06 single point with band energies (12 atoms, 60 k-points, bands at 3 k-points): 36 s on 32 vCPUs (Intel Xeon).", "HSE06 single point (12 atoms, 60 k-points): 28 s on 32 vCPUs (Intel Xeon).", "r²SCAN+rVV10 single point with independent-particle optics (12 atoms, 96 k-points, 171 bands, k·p interpolation between the k-points): 83 s on 16 vCPUs (Intel Xeon).", "r²SCAN+rVV10 single point with independent-particle optics (12 atoms, 96 k-points, 1 k-point for the optics, 40 empty bands): 41 s on 16 vCPUs (Intel Xeon).", "Together these used 67 vCPU-minutes."]}}